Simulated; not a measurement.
{"formula": "LaMg2Zn2In2", "space_group": "R-3m", "property": "plasma frequency and Fermi velocity", "method": {"name": "r²SCAN", "program": "The DFT code and BoltzTraP2 26.3.1", "known_error": "In our tests on 28 metals, its plasma frequencies missed the measured ones by 13% in the median and were mostly too high, most of all in the magnets Fe and FeSn, at 1.7 and 2.6 times the measured."}, "notes": ["BoltzTraP2 interpolated the bands from 144 irreducible k-points. The sums over the Fermi surface are at 300 K, without spin–orbit coupling. The plasma frequency is Drude's, unscreened. All electrons are taken to have one mean free path λ, which isn't calculated. Correlations that make electrons heavier are left out."], "structure": {"cell": {"a": 4.64, "c": 26.354}, "sites": [["La", "3a", 0, 0, 0], ["Mg", "6c", 0, 0, 0.135], ["Zn", "6c", 0, 0, 0.4053], ["In", "6c", 0, 0, 0.2505]], "relaxed_in": "r²SCAN", "starting_structure": "a calculated one from the Alexandria database"}, "values": {"plasma_frequency_eV": 3.9, "rms_fermi_velocity_1e5_m_per_s": 7.62, "resistivity_times_mean_free_path_1e-16_ohm_m2": 25.1, "lowest_plasma_frequency_eV": 2.89, "highest_plasma_frequency_eV": 4.32, "resistivity_times_mean_free_path_along_best_axis_1e-16_ohm_m2": 21.0, "resistivity_times_mean_free_path_along_worst_axis_1e-16_ohm_m2": 41.1}, "ground_state": {"method": "r²SCAN", "program": "dft", "energy_above_hull_meV_per_atom": 36, "magnetic_order": "none"}, "notes_on_the_results": {"notes": ["The plasma frequency is 4.32 eV in the ab plane and 2.89 along c, with a root mean square of 3.90. On their own k-mesh, these sums have 0.24 states per eV and atom at the Fermi level.", "The resistivity times λ is 21.0 × 10⁻¹⁶ Ω m² in the ab plane and 41.1 along c, with a harmonic mean of 25.1."]}, "run_times": {"this_property": ["r²SCAN single point with band energies, 2 runs (7 atoms, 338 k-points): 18 s (bands at 58 k-points) and 18 s (bands at 144 k-points) on 4 vCPUs (AMD EPYC).", "r²SCAN single point with band energies (7 atoms, 338 k-points, bands at 320 k-points): 10 s on 16 vCPUs (AMD EPYC).", "BoltzTraP2, band interpolation and Boltzmann transport, 2 runs (7 atoms): 5 s (7 bands, 144 irreducible k-points) and 7 s (6 bands, 58 irreducible k-points) on 4 vCPUs (AMD EPYC).", "Together these used 5.9 vCPU-minutes."]}}